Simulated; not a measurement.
{"material": "amorphous Al₅₄Hf₄₆ oxynitride with 14% N", "family": "amorphous high-κ oxides", "design": {"base": "Hf", "second": "Al", "second_percent": 54, "third": null, "third_percent": 0, "fourth": null, "fourth_percent": 0, "nitrogen": 14}, "nominal_atomic_percent": {"Al": 20.64, "Hf": 17.58, "N": 8.65, "O": 53.14}, "method": "One cell of this glass, which learned potentials quenched from the melt and DFT then relaxed. One cell's values scatter about the glass's. Springs kept the hot anions from pairing. So fast a quench leaves more disorder than a real glass has, and the composition may really crystallise or unmix. VASP then calculated the cells in r²SCAN+rVV10 at one k-point, without spin. A cell counts as relaxed if no force is over 0.15 eV/Å. A learned potential proposes how the ions follow a strain or a field, and directions in which it slides are pinned. That can leave one cell's modulus a fifth too high. The moduli are Voigt's averages, an upper bound. Neighbours are counted within 1.32 times the cation's usual distance to its three nearest anions, and their means are over the cations. The mean bond length averages each kind of bond's median. The formation energy is from the elements' crystals and molecules, whose runs had their own cutoff and k-meshes, with no correction. The electrons' responses are plain r²SCAN's. The spectrum is of independent electrons on a finer mesh, with the empty bands raised by HSE06's shift. Tauc's line is fitted where α is 30,000 to 200,000 per cm, and no gap is given where it ends well below the cells' lowest transitions. The index is at 633 nm, from ε∞ in a finite field, with that spectrum's dispersion.", "check_against_measurements": {"summary": "Against measurements on dense films and bulk glasses of oxides and oxynitrides, this method's mean error, and its root-mean-square error in a change, were: density 1% low and 5% (45 cases); Young's modulus 18% low and 21% (29 cases); index 1% high and 3% (34 cases); dielectric constant κ 3% low and 37% (76 cases); Tauc gap 13% low and 23% (31 cases, and 1 with no value). Over amorphous materials of all sorts, they were 1% high and 2% for 50 bond lengths, and 1% high and 13% for 53 coordination numbers. No formation energy or thermal conductivity was compared.", "properties": {"density": {"bar": "met", "least_change_taken_as_resolved": "12%"}, "Young's modulus": {"bar": "missed, with an error in a change of 21% (23% among films), against a bar of 11% and 64% for predicting no change", "least_change_taken_as_resolved": "26%"}, "refractive index": {"bar": "missed, with an error in a change of 4.1% among films, against a bar of 3.5% and 19% for predicting no change", "least_change_taken_as_resolved": "7%"}, "dielectric constant κ": {"bar": "missed, with an error in a change of 37% (45% among films), against a bar of 15% and 90% for predicting no change", "least_change_taken_as_resolved": "57%"}, "Tauc gap": {"bar": "missed, with an error in a change of 23%, against a bar of 9% and 39% for predicting no change", "least_change_taken_as_resolved": "26%"}, "mean bond length": {"bar": "missed, with an error in a change of 2.7% among films, against a bar of 2% and 22% for predicting no change", "least_change_taken_as_resolved": "4%"}, "mean coordination number": {"bar": "missed, with an error in a change of 13% (15% among films), against a bar of 10% and 69% for predicting no change", "least_change_taken_as_resolved": "17%"}}}, "atoms_in_the_cell": {"Al": 21, "Hf": 18, "N": 9, "O": 54}, "density_g_per_cm3": 6.768, "youngs_modulus_gpa": 171.899, "mean_coordination": 5.41, "mean_bond_length_angstrom": 1.988, "formation_energy_ev_per_atom": -3.171, "static_dielectric_constant": 15.073, "refractive_index": 1.996, "tauc_gap_ev": 4.654, "bulk_modulus_gpa": 147.965, "shear_modulus_gpa": 65.792, "electronic_dielectric_constant": 3.868, "hse06_gap_between_levels_at_gamma_ev": 4.705, "failures": [], "structure_from_the_learned_potential": {"cubic_cell_side_angstrom": 10.567, "positions_angstrom": {"Al": [[9.517, 4.461, 10.174], [7.739, 2.708, 1.84], [3.503, 5.785, 3.041], [2.664, 6.76, 9.178], [10.187, 5.711, 2.586], [6.11, 10.07, 5.452], [7.896, 1.503, 4.262], [9.717, 7.049, 8.273], [4.638, 7.916, 4.226], [0.512, 3.932, 5.42], [1.106, 4.324, 8.246], [5.465, 3.159, 0.449], [6.356, 0.098, 0.552], [8.823, 7.354, 0.655], [1.399, 7.856, 4.059], [2.936, 5.987, 6.076], [8.652, 4.506, 4.517], [4.088, 8.267, 0.803], [2.682, 2.893, 3.262], [1.174, 7.663, 0.931], [4.324, 0.893, 4.237]], "Hf": [[4.527, 8.622, 7.868], [2.433, 1.112, 7.657], [9.508, 10.065, 2.058], [2.638, 4.287, 0.379], [9.488, 9.316, 5.409], [2.816, 0.511, 0.991], [1.153, 8.803, 7.389], [6.093, 1.391, 7.838], [6.838, 7.043, 6.132], [5.653, 3.643, 5.053], [0.041, 1.865, 10.351], [9.729, 1.66, 7.137], [6.533, 5.943, 2.543], [1.43, 0.667, 4.591], [4.739, 4.145, 8.231], [6.485, 6.666, 9.54], [8.309, 9.722, 8.886], [8.151, 4.45, 7.559]], "N": [[6.203, 1.275, 4.943], [0.842, 3.75, 10.133], [2.847, 1.007, 2.959], [2.467, 4.456, 2.386], [9.649, 8.794, 7.526], [9.364, 3.492, 6.035], [0.743, 0.181, 6.584], [2.995, 6.946, 4.422], [4.41, 7.551, 9.68]], "O": [[9.789, 5.842, 0.847], [4.734, 9.974, 0.916], [2.248, 6.375, 0.335], [2.42, 8.95, 1.001], [5.04, 4.994, 3.56], [10.164, 8.475, 0.898], [2.843, 9.75, 8.182], [4.884, 9.677, 4.167], [3.122, 0.625, 5.619], [7.94, 0.636, 7.38], [2.855, 7.272, 7.377], [7.672, 3.213, 3.715], [4.075, 2.257, 7.663], [5.907, 2.773, 9.331], [2.773, 4.972, 8.684], [8.437, 1.133, 2.613], [7.98, 9.843, 0.622], [5.258, 10.307, 7.0], [8.911, 8.916, 3.506], [1.058, 2.658, 7.529], [7.194, 5.115, 5.399], [0.58, 7.92, 5.616], [9.146, 3.062, 0.805], [8.534, 7.611, 9.532], [4.126, 2.715, 4.238], [0.82, 7.008, 2.626], [6.094, 5.665, 7.813], [0.812, 9.55, 3.71], [4.95, 7.817, 6.077], [10.184, 5.319, 8.535], [0.949, 7.562, 9.045], [9.124, 2.958, 8.672], [4.462, 7.178, 2.207], [6.625, 4.146, 1.484], [1.331, 2.685, 4.478], [6.463, 3.263, 6.975], [10.399, 4.786, 4.034], [4.256, 4.749, 6.215], [8.595, 6.411, 6.994], [9.318, 0.791, 5.097], [7.864, 5.083, 9.57], [8.446, 5.767, 3.113], [0.539, 0.717, 1.368], [7.077, 7.1, 0.967], [3.748, 2.478, 0.678], [6.369, 1.72, 1.182], [1.463, 5.007, 6.427], [6.303, 7.253, 4.104], [7.484, 8.987, 5.703], [9.79, 0.484, 9.151], [6.593, 8.166, 8.135], [1.951, 1.124, 9.74], [6.41, 0.062, 9.362], [4.717, 4.742, 10.278]]}}, "structure_relaxed_by_dft": {"cubic_cell_side_angstrom": 10.538, "positions_angstrom": {"Al": [[9.531, 4.466, 10.135], [7.745, 2.719, 1.823], [3.444, 5.77, 2.999], [2.737, 6.738, 9.224], [10.204, 5.703, 2.562], [6.106, 10.028, 5.392], [7.896, 1.505, 4.226], [9.517, 6.983, 8.208], [4.591, 7.88, 4.197], [0.488, 3.931, 5.42], [1.128, 4.331, 8.219], [5.502, 3.172, 0.409], [6.333, 0.099, 0.56], [8.777, 7.33, 0.677], [1.365, 7.824, 4.021], [2.928, 5.985, 6.068], [8.627, 4.522, 4.495], [4.073, 8.259, 0.834], [2.629, 2.872, 3.284], [1.159, 7.662, 0.739], [4.284, 0.886, 4.235]], "Hf": [[4.532, 8.609, 7.847], [2.413, 1.099, 7.624], [9.52, 10.025, 2.083], [2.664, 4.26, 0.381], [9.485, 9.29, 5.444], [2.798, 0.496, 0.987], [1.155, 8.729, 7.475], [6.072, 1.363, 7.803], [6.779, 7.011, 6.101], [5.635, 3.611, 4.981], [0.042, 1.868, 10.307], [9.703, 1.655, 7.117], [6.513, 5.936, 2.559], [1.387, 0.656, 4.586], [4.725, 4.122, 8.173], [6.425, 6.611, 9.542], [8.268, 9.685, 8.905], [8.064, 4.388, 7.54]], "N": [[6.182, 1.263, 4.863], [0.87, 3.745, 10.084], [2.823, 1.007, 2.957], [2.405, 4.413, 2.385], [9.63, 8.708, 7.562], [9.302, 3.489, 6.016], [0.706, 0.126, 6.591], [2.956, 6.911, 4.409], [4.429, 7.557, 9.678]], "O": [[9.785, 5.844, 0.823], [4.728, 9.955, 0.949], [2.354, 6.324, 0.412], [2.413, 8.948, 1.008], [4.989, 4.963, 3.507], [10.098, 8.472, 0.886], [2.86, 9.735, 8.156], [4.831, 9.637, 4.165], [3.083, 0.616, 5.616], [7.927, 0.617, 7.361], [2.816, 7.237, 7.406], [7.659, 3.216, 3.683], [4.071, 2.22, 7.666], [5.97, 2.8, 9.261], [2.794, 4.955, 8.68], [8.44, 1.138, 2.585], [7.953, 9.829, 0.606], [5.263, 10.261, 6.938], [8.888, 8.889, 3.537], [1.046, 2.654, 7.497], [7.129, 5.107, 5.315], [0.602, 7.921, 5.62], [9.155, 3.077, 0.807], [8.462, 7.58, 9.526], [4.045, 2.71, 4.3], [0.831, 7.021, 2.552], [6.1, 5.618, 7.781], [0.774, 9.527, 3.675], [4.883, 7.751, 6.065], [10.234, 5.394, 8.533], [1.131, 7.696, 9.309], [9.131, 2.969, 8.66], [4.449, 7.175, 2.231], [6.628, 4.153, 1.47], [1.268, 2.664, 4.48], [6.425, 3.222, 6.893], [10.379, 4.822, 4.05], [4.251, 4.755, 6.197], [8.534, 6.322, 6.91], [9.316, 0.806, 5.074], [7.884, 5.075, 9.522], [8.446, 5.773, 3.076], [0.548, 0.728, 1.369], [7.031, 7.081, 0.977], [3.784, 2.479, 0.623], [6.387, 1.734, 1.145], [1.467, 4.987, 6.422], [6.267, 7.252, 4.1], [7.471, 8.955, 5.716], [9.755, 0.483, 9.11], [6.572, 8.109, 8.101], [1.942, 1.118, 9.705], [6.334, 0.031, 9.332], [4.779, 4.77, 10.212]]}}, "run_times": ["melt and quench on the learned potential PET-MAD-S 1.6 (with VASP's single points, to correct its pressure), 6 runs (97 to 102 atoms): 4,906 to 5,491 s each on 4 vCPUs (AMD EPYC).", "r²SCAN+rVV10 relaxation in VASP, 6 runs (97 to 102 atoms): 179 to 597 s each on 16 vCPUs (AMD EPYC, Intel Xeon).", "r²SCAN response to a field in VASP, 4 runs (97 to 102 atoms): 726 to 1,100 s each on 16 vCPUs (AMD EPYC, Intel Xeon).", "r²SCAN+rVV10 force constants in VASP, 4 runs (97 to 102 atoms): 392 to 576 s each on 16 vCPUs (AMD EPYC).", "r²SCAN+rVV10 elastic constants in VASP, 6 runs (97 to 102 atoms): 635 to 1,120 s each on 16 vCPUs (AMD EPYC).", "HSE06 levels in VASP, 4 runs (97 to 102 atoms): 131 to 194 s each on 16 vCPUs (AMD EPYC, Intel Xeon).", "r²SCAN optical spectrum in VASP, 4 runs (97 to 102 atoms): 330 to 740 s each on 16 vCPUs (AMD EPYC, Intel Xeon)."]}